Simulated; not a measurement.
{"formula": "RbY2AgS4", "space_group": "Cmcm", "property": "band gap", "method": {"name": "HSE06, without phonons or spin–orbit coupling, but for the values that name the coupling", "program": "dft", "known_error": "In our tests on 80 compounds of Cu or Ag, HSE06 missed the measured gap by 0.35 eV on average, and was usually too narrow."}, "notes": ["Coordinates of k are in the reciprocal axes of the conventional cell."], "structure": {"cell": {"a": 4.05, "b": 13.579, "c": 14.124}, "sites": [["Rb", "4c", 0, 0.1157, 0.25], ["Ag", "4c", 0, 0.8346, 0.25], ["Y", "8f", 0, 0.3679, 0.0644], ["S", "4a", 0, 0, 0], ["S", "4c", 0, 0.4392, 0.25], ["S", "8f", 0, 0.2625, 0.6007]], "relaxed_in": "r²SCAN+rVV10", "starting_structure": "a calculated one, made by putting other elements into a structure from the Materials Project or the Crystallography Open Database and relaxing it with the learned potential PET-OMat"}, "values": {"band_gap_eV": 2.26, "gap_type": "indirect", "valence_top_at": "Γ", "conduction_bottom_at": "zone-boundary point k = (0, 1, 0)", "least_direct_gap_eV": 2.38, "least_direct_gap_at": "zone-boundary point k = (0, 1, 0)", "band_gap_with_spin_orbit_eV": 2.26}, "ground_state": {"method": "r²SCAN+rVV10", "program": "dft", "energy_above_hull_meV_per_atom": 22, "band_gap_eV": 1.65, "magnetic_order": "none"}, "notes_on_the_results": {"notes": ["Spin–orbit coupling doesn't change the gap in r²SCAN on this structure, and so is taken not to change HSE06's."]}, "run_times": {"this_property": ["HSE06 single point with band energies (16 atoms, 24 k-points, bands at 2 k-points): 25 s on 16 vCPUs (Intel Xeon).", "r²SCAN single point, 2 runs (16 atoms): 14 s (24 k-points) and 30 s (96 k-points) on 4 vCPUs (Intel Xeon).", "r²SCAN single point with band energies (16 atoms, 24 k-points, bands at 60 k-points): 11 s on 16 vCPUs (Intel Xeon).", "r²SCAN single point with band energies (16 atoms, 24 k-points, bands at 10 k-points): 17 s on 4 vCPUs (Intel Xeon).", "r²SCAN+SOC single point with band energies (16 atoms, 24 k-points, with a search for the band edges over many further k-points): 14 s on 16 vCPUs (AMD EPYC).", "Together these used 17 vCPU-minutes.", "Of these, the runs added for a study of the band edges with spin–orbit coupling (methods run: r²SCAN, r²SCAN+SOC) used 11 vCPU-minutes.", "A calculation may also rest on runs that weren't added for it."]}}